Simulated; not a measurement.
{"formula": "YZnSn", "space_group": "P6_3/mmc", "property": "Seebeck coefficient against doping and temperature", "of": {"carriers": "holes"}, "method": {"name": "Boltzmann equation at a constant relaxation time, on r²SCAN's bands with spin–orbit coupling", "program": "The DFT code and BoltzTraP2 26.3.1", "known_error": "In our tests on six undoped semimetals at 300 K, it had the wrong sign in four, and missed the measured coefficients by 9 to 177 μV/K. In later tests with the DFT code on ScAs and WSi₂, whose bands overlap by over 1 eV, it had the right signs, and missed their small coefficients by up to 7 μV/K. Our only test on a doped crystal whose bands overlap by over 0.1 eV in r²SCAN was Cu₃SbSe₄, which is really a semiconductor, and there it missed measured coefficients by up to 340 μV/K. Our checks add no k-points between the lines that a note describes, so a value can occasionally be off by several times what they show, above all where many bands cross near an edge, as in a supercell."}, "notes": ["Each mass is that of one parabolic band with as many holes and the same conductivity or Seebeck coefficient. Those are of the holes alone, and count the undoped crystal's own among them.", "The values without an axis are for grains of all orientations side by side.", "While one sign of carrier conducts, the coefficient depends on how the relaxation time changes with energy, and not on its length. The second set of values has scattering in proportion to the density of states, which in doped crystals missed measurements by more, nearly always falling short, and sometimes had the wrong sign. Among undoped semimetals it had the measured sign in CoSi, NbP, NbAs, TaAs and ScAs, but on r²SCAN's bands not in Fe₂VAl.", "Doping only moves the Fermi level in the static crystal's bands, which is crude at 10²¹ per cm³. Phonon drag and polarons are left out, and whether the crystal can be so doped or so heated isn't calculated."], "caution": "Some of these results are doubtful; see the notes after them.", "values": {"net_doping_per_cm3": [1e+18, 1e+19, 1e+20, 1e+21], "seebeck_coefficient_microvolt_per_K": {"300 K": [-13, -13, -13, -3], "600 K": [-22, -22, -21, -6], "900 K": [-27, -27, -26, -9]}, "seebeck_coefficient_with_scattering_by_density_of_states_microvolt_per_K": {"300 K": [-10, -10, -9, 5], "600 K": [-10, -10, -9, 11], "900 K": [-6, -6, -5, 11]}, "seebeck_coefficient_by_axis_microvolt_per_K": {"a": {"300 K": [-9, -9, -9, 0], "600 K": [-15, -15, -14, 0], "900 K": [-18, -18, -17, -1]}, "c": {"300 K": [null, null, null, -24], "600 K": [null, null, null, -48], "900 K": [-64, -64, -65, -63]}}, "conductivity_over_relaxation_time_1e18_per_ohm_m_s": {"300 K": [98, 98, 95, 81], "600 K": [99, 99, 97, 83], "900 K": [100, 100, 99, 87]}, "conductivity_over_relaxation_time_by_axis_1e18_per_ohm_m_s": {"a": {"300 K": [120, 120, 120, 110], "600 K": [120, 120, 120, 110], "900 K": [120, 120, 120, 110]}, "c": {"300 K": [56, 56, 53, 31], "600 K": [57, 57, 54, 32], "900 K": [58, 57, 55, 34]}}, "undoped_seebeck_coefficient_microvolt_per_K": {"300 K": -13, "600 K": -22, "900 K": -27}, "undoped_seebeck_coefficient_with_scattering_by_density_of_states_microvolt_per_K": {"300 K": -10, "600 K": -10, "900 K": -6}, "undoped_seebeck_coefficient_by_axis_microvolt_per_K": {"a": {"300 K": -9, "600 K": -15, "900 K": -18}, "c": {"300 K": null, "600 K": null, "900 K": -64}}, "undoped_conductivity_over_relaxation_time_1e18_per_ohm_m_s": {"300 K": 98, "600 K": 99, "900 K": 100}, "undoped_conductivity_over_relaxation_time_by_axis_1e18_per_ohm_m_s": {"a": {"300 K": 120, "600 K": 120, "900 K": 120}, "c": {"300 K": 56, "600 K": null, "900 K": 58}}, "undoped_carriers_of_each_sign_per_cm3": {"300 K": 7.2e+20, "600 K": 7.5e+20, "900 K": 8e+20}, "fermi_level_below_the_valence_band_top_eV": {"300 K": [0.69, 0.69, 0.7, 0.85], "600 K": [0.69, 0.69, 0.7, 0.85], "900 K": [0.69, 0.69, 0.71, 0.86]}, "conductivity_mass_in_electron_masses": {"300 K": [0.48, 0.49, 0.5, 0.58], "600 K": [0.49, 0.49, 0.5, 0.58], "900 K": [0.5, 0.5, 0.51, 0.59]}, "seebeck_mass_in_electron_masses": {"300 K": [null, null, null, 0.67], "600 K": [0.38, 0.38, 0.4, 0.6], "900 K": [0.42, 0.42, 0.43, 0.56]}, "overlap_of_these_bands_eV": 1.01}, "structure": {"cell": {"a": 4.454, "c": 16.166}, "sites": [["Y", "2a", 0, 0, 0], ["Y", "2b", 0, 0, 0.25], ["Zn", "4f", "1/3", "2/3", 0.1611], ["Sn", "4f", "1/3", "2/3", 0.6145]], "relaxed_in": "r²SCAN", "starting_structure": "a calculated one from the Materials Project"}, "ground_state": {"method": "r²SCAN", "program": "dft", "energy_above_hull_meV_per_atom": 0, "magnetic_order": "none"}, "notes_on_the_results": {"notes": ["The undoped crystal's own electrons and holes change the coefficient by 10 μV/K or more up to 10²¹ per cm³ at 300 K, up to 10²¹ at 600 K and up to 10²¹ at 900 K, and the second set's often at heavier doping and lower temperature too. Those values, of which some even have their sign reversed, hang on the overlap, and on giving electrons and holes the same relaxation time. r²SCAN can close a real gap. HSE06 gives these bands no gap.", "The bands have an overlap of 1.01 eV, against an overlap of 0.96 eV without spin–orbit coupling. A narrow gap or an overlap can change much with the method, and these results with it.", "The sums count the calculated bands' states within 1.2 eV of the band edges, with BoltzTraP2's limit on the Fermi function's argument (fd._FD_XMAX) set to 60. For the second set, our script finds the mean squared velocity at each energy in bins of 0.005 meV, on up to eight randomly shifted k-meshes.", "BoltzTraP2 interpolated the bands from 1,866 k-points that symmetry leaves distinct, and misses further points in and around the overlap by about 2 meV. The crystal's lattice planes lie up to 16.2 Å apart, so each k-point near a band edge was put on a line of 12 across the zone, at right angles to those planes. As a check, the sums were repeated with lines of half as many, and with a Fourier series that is smoother from one line to the next, and on a coarser mesh of the interpolated bands, each time with other random shifts. That changes the given tables of Seebeck coefficients and conductivities by 5% or less, with a coefficient's size taken as at least 86 μV/K and at most 500. Any that it changes by over 5%, or doesn't give, is null, as is an axis's coefficient wherever its conductivity is. So is any mass or power factor that rests on one, or itself changes by over 10%, or whose best doping isn't settled.", "If the real crystal has a gap, even HSE06 may leave it too narrow or closed, since the structure was relaxed without one, which can move the bonds that set it.", "The undoped values hang on the overlap, and the coefficient above all on the assumption that electrons and holes have the same relaxation time.", "No doping that was calculated gives the coefficient the carriers' own sign, so they have no power factor."]}, "run_times": {"this_property": ["r²SCAN+SOC single point with band energies, 12 runs (12 atoms, 243 k-points): from 23 s (bands at 24 k-points) to 3.7 min (bands at 206 k-points) on 16 vCPUs, summing to 24 min.", "BoltzTraP2, band interpolation and Boltzmann transport, 4 runs (12 atoms, 21 bands): from 65 s to 4.0 min (both of those: 1,866 irreducible k-points) on 4 vCPUs (AMD EPYC), summing to 9.5 min.", "Together these used 6.9 vCPU-hours."]}}